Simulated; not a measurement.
{"step": "CH4* → CH3* + H*", "face": "NiAl(100)", "about": "Part of a network of reactions for the thermal atomic layer deposition of NiAl on itself. The slab was cut from the crystal at rev-vdW-DF2's lattice (a = 2.881 Å), and is 8.6 Å thick, with its lowest 57% of atoms held and Al outermost. In rev-vdW-DF2 its surface energy is 26% above that of the lowest face that was tried, (110), at chemical potentials midway between those of the film's equilibria with its two neighbouring solids. In rev-vdW-DF2's tests of this slab with Cl, CO and an adatom, a finer k-mesh than the energies' moved an energy of adsorption by up to 0.02 eV (1.4%), a wider cell (where the site was the same) by 0.007 eV (0.4%), and more held layers by 0.03 eV (1.9%), where the percentages are of those energies' mean size.", "method": "Plane-wave PAW DFT in our DFT code. rev-vdW-DF2 made the structures and vibrations, from starts that learned potentials proposed, and r²SCAN+rVV10, optB88-vdW and RPBE are single points on those structures. optB88-vdW is close kin to rev-vdW-DF2, so their agreement shows little, and RPBE has no dispersion, so it binds large fragments too weakly. A star marks what is adsorbed. Each fragment is alone in its cell on a clean face, where a film that grows is crowded and rough. Energies are electronic, with no zero-point energy unless they say so. The slab is Al48Ni36, with its lowest 48 atoms held, in a cell of 1.00 nm² by 25 Å, with a dipole correction. Its k-mesh is 2×2 shifted for structures and 3×3 shifted for energies, which are extrapolated from a Gaussian smearing of 0.2 eV. Each energy had a search for lower electronic states. rev-vdW-DF2's also tested for a magnet, and the other methods have spin only where it found one. Wavenumbers are with the slab held still, so by the reduced mass the stretch of a bond to one of its atoms is too low, by up to about half where that atom is much the lighter. Reactants and products are each at their lowest found, and apart, from runs that aren't among those timed here. Free molecules and solids were relaxed in rev-vdW-DF2 too, in cells and meshes of their own, and each method has one cutoff for them and the slab. Atoms count as bonded within 1.22 times the sum of their covalent radii plus 0.1 Å, and hollows of different stacking aren't told apart.", "search": "The learned potential PET-MAD began 18 scans and 40 guesses with the bonds half made, and refined the lowest, which it also tried at 24 other places. Another learned potential climbed from 32 copies of the lowest tops. DFT tried 1 of the lowest paths, and a lower one may exist. Moves between sites and conformers are taken to be faster than the step. One calculator jumped between all these structures, which is the likely cause of any warning on its trajectory's energy.", "known_errors": ["Against 15 barriers of small molecules on Ru, Rh, Ir and NiAl, derived from measurements (three are those of functionals that match molecular beams, one of them RPBE), the mean absolute error was 0.41 eV (46% of the mean size) in rev-vdW-DF2, 0.50 (55%) in r²SCAN+rVV10, 0.35 (39%) in optB88-vdW and 0.16 (18%) in RPBE. On average rev-vdW-DF2 put the 7 from the gas 0.56 eV (77%) too low, the 5 splittings on the surface 0.29 eV (31%) too low and the 3 recombinations 0.28 eV (22%) too high. In rev-vdW-DF2, 29 differences between them of over 0.2 eV (0.87 on average) were 58% off, and 86% had the right sign. So rev-vdW-DF2 missed our pass mark (0.2 eV and 25%, with differences under 50% off and 85% right in sign). RPBE met it. Trends between faces are barely tested. No measured case had a halogen, a precursor or a large ligand, or was on Mo or a silicide.", "A random 162 steps were searched again on PET-MAD alone, about three times as hard and from another seed. In rev-vdW-DF2 its top was over 0.1 eV lower (about 14% of a typical barrier) in 24, and that much higher in 11. Only 10 of the lower ones were converged saddles that lead to the products, and those were at most 0.5 eV lower.", "As a test of the program alone, VASP made r²SCAN+rVV10 single points on the same structures for 1099 steps of smaller fragments without spin. Its barriers differed from our DFT code's by a mean 0.004 eV (0.6% of their mean size), and by at most 0.03."], "outcome": "The top is a saddle that was converged on DFT's forces, with a negative curvature along its mode. DFT relaxations from its two sides gave the structures before and after it. Those could stop at 0.05 eV/Å, so either may be a shelf and no true minimum.", "top_above_the_reactants_eV": {"rev-vdW-DF2": 0.91, "r²SCAN+rVV10": 0.95, "optB88-vdW": 0.96, "RPBE": 1.18, "range": "0.27 eV, 27% of their mean size (0.05 eV without RPBE)"}, "top_above_the_free_molecule_eV": {"rev-vdW-DF2": 0.81, "r²SCAN+rVV10": 0.84, "optB88-vdW": 0.82, "RPBE": 1.22, "range": "0.41 eV, 44% of their mean size (0.03 eV without RPBE)", "signs": "agree"}, "reaction_energy_eV": {"rev-vdW-DF2": -0.66, "r²SCAN+rVV10": -0.74, "optB88-vdW": -0.73, "RPBE": -0.4, "range": "0.34 eV, 54% of their mean size (0.08 eV without RPBE)", "signs": "agree"}, "rates": {"about": "By transition-state theory, at kT/h over the highest in free energy of the top and the two sides, with no tunnelling, diffusion or count of equivalent paths. Where two fragments meet, a constant is per site, and is to be multiplied by both coverages. The adsorbate's atoms vibrate harmonically on a rigid slab, with imaginary modes and those under 50 cm⁻¹ raised to that, which understates the entropy of what is loosely bound.", "°C": [200, 300, 400], "forward": {"rev-vdW-DF2_zero_point_change_to_the_top_eV": -0.15, "rev-vdW-DF2_prefactor_over_the_top_at_300_°C_per_s": "8.3e+09", "log10_rate_constant_per_s": {"rev-vdW-DF2": [1.9, 3.2, 4.2], "r²SCAN+rVV10": [1.5, 2.9, 3.9], "optB88-vdW": [1.4, 2.8, 3.9], "RPBE": [-1.0, 0.9, 2.2], "range": [2.9, 2.3, 2.0], "range_without_RPBE": [0.5, 0.4, 0.3]}}, "backward": {"rev-vdW-DF2_zero_point_change_to_the_top_eV": -0.04, "rev-vdW-DF2_prefactor_over_the_top_at_300_°C_per_s": "1.3e+12", "log10_rate_constant_per_s": {"rev-vdW-DF2": [-4.2, -1.4, 0.6], "r²SCAN+rVV10": [-5.4, -2.4, -0.2], "optB88-vdW": [-5.5, -2.4, -0.2], "RPBE": [-4.4, -1.5, 0.5], "range": [1.3, 1.0, 0.8], "range_without_RPBE": [1.3, 1.0, 0.8]}}, "from_the_gas": {"about": "Of an ideal gas that is trapped at every collision, and then either leaves or takes this step, on 15 sites a nm².", "collisions_per_site_and_s_at_10_Pa": [20000.0, 18000.0, 17000.0], "log10_chance_per_collision": {"rev-vdW-DF2": [-9.7, -8.3, -7.3], "r²SCAN+rVV10": [-10.0, -8.6, -7.5], "optB88-vdW": [-9.8, -8.4, -7.4], "RPBE": [-14.1, -11.9, -10.4], "range": [4.4, 3.6, 3.1], "range_without_RPBE": [0.3, 0.3, 0.2]}}}, "in_rev-vdW-DF2": {"apart": {"CH4*": "no bond to the slab", "CH3*": "C to 1 Al", "H*": "H to 1 Al"}, "along_the_path": {"before": {"eV_against_the_top_on_the_structures_mesh": -0.97, "parting_C1–H4_Å": 1.1, "bonded": "no bond to the slab"}, "top": {"eV_against_the_top_on_the_structures_mesh": 0.0, "parting_C1–H4_Å": 1.44, "bonded": "C to 1 Al; H to 2 Al"}, "after": {"eV_against_the_top_on_the_structures_mesh": -1.5, "parting_C1–H4_Å": 3.09, "bonded": "C to 1 Al; H to 1 Al"}}, "at_the_top": {"bonds_to_the_slab_Å": {"C1–Al(s)": [2.17], "H4–Al(s)": [1.89, 2.01]}, "own_bonds_Å": {"C1–H2": 1.1, "C1–H3": 1.1, "C1–H5": 1.12}, "bader_charge_e": -0.71, "bader_charges_e": {"C1": -0.51, "H2": 0.04, "H3": 0.04, "H4": -0.29, "H5": 0.02}, "work_function_eV": {"clean": 4.22, "with_it": 4.09}, "largest_move_of_a_slab_atom_Å": 0.11, "wavenumbers_cm-1": "1299i 119 181 225 351 498 691 935 1083 1297 1371 1387 2724 2973 3044", "structure_Å": "C1 0.00 0.00 2.24; H2 -0.91 0.27 2.78; H3 0.60 -0.74 2.78; H4 -0.67 -1.00 1.44; H5 0.62 0.93 2.17; Al(s) 0.06 0.08 0.07; Al(s) -1.49 -2.24 0.10"}}, "notes": ["No barrier was sought between the gas and its adsorbed state."], "run_times": ["a search for a fragment's poses with the learned potential PET-MAD (89 atoms): 102 s on 16 vCPUs (AMD EPYC).", "a search for a step's saddles with the learned potential PET-MAD (89 atoms): 1,302 s on 16 vCPUs (AMD EPYC).", "rev-vdW-DF2 search for a saddle and its ends in our DFT code, with the learned potential PET-MAD choosing the steps (89 atoms): 1,243 s on 16 vCPUs (Intel Xeon).", "rev-vdW-DF2 relaxation of a slab in our DFT code (84 atoms): 53 s on 16 vCPUs (Intel Xeon).", "rev-vdW-DF2 single point on a slab in our DFT code, with a search for lower electronic states, 3 runs (84 to 89 atoms): 25 to 516 s each on 16 vCPUs (AMD EPYC, Intel Xeon).", "r²SCAN+rVV10 single point on a slab in our DFT code, with a search for lower electronic states, 2 runs (84 to 89 atoms): 160 to 214 s each on 16 vCPUs (AMD EPYC, Intel Xeon).", "optB88-vdW single point on a slab in our DFT code, with a search for lower electronic states, 2 runs (84 to 89 atoms): 37 to 182 s each on 16 vCPUs (AMD EPYC, Intel Xeon).", "RPBE single point on a slab in our DFT code, with a search for lower electronic states, 2 runs (84 to 89 atoms): 58 to 64 s each on 16 vCPUs (AMD EPYC, Intel Xeon).", "searches for saddles and their ends with a learned potential, and not DFT (89 atoms): 14 s on one shared H100.", "rev-vdW-DF2 force constants of an adsorbate by finite differences in our DFT code (89 atoms): 460 s on 16 vCPUs (AMD EPYC)."]}